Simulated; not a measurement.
{"formula": "BaLaCuCoO5", "space_group": "P4mm", "property": "magnetic ground state among collinear orders", "method": {"name": "r²SCAN+U (U = 2.3 eV on Co)", "program": "dft", "known_error": "On oxides and halides with a U in our tests, it told rightly whether a magnet has a net moment or is an antiferromagnet in 158 of 184, missed measured ordered moments by 0.3 μB on average, and gave an order to 10 of 11 that really have none. Its competing phases and elements may have used one too. Put on one zero, their energies agreed within 0.13 meV per atom in nine of ten, but about one magnetic run in fifty ended in another state."}, "notes": ["The moments are spins alone, and a site's is that within a sphere whose radius is about 0.4 of its atom's shortest bond.", "A label such as O1 counts that element's sites, in the structure's order."], "caution": "Some of these results are doubtful; see the notes after them.", "values": {"magnetic_order": "antiferromagnetic", "kind_of_order_is_decided_in_this_method": true, "net_moment_μB_per_formula_unit": 0.0, "site_moments_μB": {"Cu": [0.52, -0.52], "Co": [2.69, -2.69], "O1": [0.33, -0.33]}, "list_of_orders": [{"order": "the ground state's order (spins opposed in all of the Co–Co pairs at 3.95 Å and all at 7.74 Å)", "energy_meV_per_magnetic_atom": -127}, {"order": "spins opposed in all of the Co–Co pairs at 3.95 Å and none at 7.74 Å", "energy_meV_per_magnetic_atom": -126}, {"order": "spins opposed in all of the Co–Co pairs at 3.95 Å and none at 7.74 Å (0.1 μB on Cu)", "energy_meV_per_magnetic_atom": -93}, {"order": "spins opposed in half of the Co–Co pairs at 3.95 Å and all at 7.74 Å (0.1 μB on Cu)", "energy_meV_per_magnetic_atom": -58}, {"order": "parallel spins (0.2 μB on Cu)", "energy_meV_per_magnetic_atom": 0}]}, "structure": {"cell": {"a": 3.944, "c": 7.744}, "sites": [["Ba", "1a", 0, 0, 0], ["La", "1a", 0, 0, 0.4837], ["Cu", "1b", 0.5, 0.5, 0.2546], ["Co", "1b", 0.5, 0.5, 0.741], ["O", "1b", 0.5, 0.5, 0.9701], ["O", "2c", 0.5, 0, 0.2761], ["O", "2c", 0.5, 0, 0.6791]], "relaxed_in": "r²SCAN+U (U = 2.3 eV on Co)", "starting_structure": "a calculated one from the Open Quantum Materials Database"}, "ground_state": {"method": "r²SCAN+U", "program": "dft", "energy_above_hull_meV_per_atom": 0}, "notes_on_the_results": {"notes": ["By their coarse meshes of k-points, the list's energies can be several meV off.", "Spins are opposed in all of the Co–Cu pairs at 3.77 Å and in all of the Co–Co pairs at 3.94 Å. The spins form (111) layers 1.3 Å apart, two up and two down. The pairs that O bridges at over 140° are Co–O–Co at 3.94 Å (153°), all opposed; Cu–O–Cu at 3.94 Å (170°), all opposed; and Co–O–Cu at 3.98 Å (180°), all parallel.", "This is the lowest state found from 14 collinear starts. The list's distances and energies, per Cu or Co atom, are from rougher runs with fewer k-points, on the structure relaxed from parallel spins. With the two compared states relaxed and with the full k-points, this state lies 128 meV per Cu or Co atom below parallel spins. The list leaves out further states, from −115 up. In the list, the states at −93, −58 and 0 are metals.", "The electrons with a U may settle in several states, and this is the lowest that a search found in this cell.", "The crystal has moments on Cu, which has no U, and in our tests on such compounds the gap in r²SCAN+U was typically a third of HSE06's."]}}